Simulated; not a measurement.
{"formula": "ScSiSe3", "space_group": "R-3", "property": "point defect", "of": {"defect": "interstitial H"}, "method": {"name": "DD-RSH-CAM supercell at one k-point, with the atoms held where r²SCAN+rVV10 left them after a search in PBEsol, and corrected for its size", "program": "VASP 6.6.1, with our DFT code for the band gap and the permittivities, and pydefect 0.10.1 for the correction", "known_error": "Hydrogen's levels were 0.13 eV from measured ones on average in eight semiconductors."}, "notes": ["Charges from +1 to −1 were calculated, in a supercell of 50 atoms whose images lie 10.0 Å apart. There, at one mean-value k-point, away from Γ, VASP relaxed twelve defect structures with PBEsol, and then, with r²SCAN+rVV10, the best at each charge that the defect held. A relaxation stops, often at its first step in the second functional, once it is predicted to gain under 4 meV more in the first or 8 meV in the second, and that gain is counted. One that runs out of steps may have up to 50 meV left. The size correction (after Kumagai and Oba) uses a static permittivity of 5.7 to 14.7 by axis.", "Only its likeliest places were calculated, so a lower one may have been missed. Only the nearest neighbours are listed, so longer bonds may be left out.", "The remaining notes are on the crystal's structure and ground state.", "The gap in r²SCAN+rVV10 is typically 20 to 30% too narrow, by our tests."], "values": {"host_band_gap_eV": 2.37, "stable_charges": [1, -1], "transition_levels": [{"charges": "+1/-1", "above_valence_band_eV": 1.56, "below_conduction_band_eV": 0.81}]}, "structure": {"cell": {"a": 6.492, "c": 19.977}, "sites": [["Sc", "6c", 0, 0, 0.1664], ["Si", "6c", 0, 0, 0.4437], ["Se", "18f", -0.0004, 0.34, 0.5857]], "relaxed_in": "r²SCAN+rVV10", "starting_structure": "a guess, made by putting other elements into another crystal's structure, and relaxing or resizing it with learned potentials"}, "ground_state": {"method": "r²SCAN+rVV10", "program": "our DFT code", "energy_above_hull_meV_per_atom": 0, "magnetic_order": "none"}, "notes_on_the_results": {"notes": ["VASP then ran DD-RSH-CAM on three of the defect's structures and on the perfect cell, with the atoms held. Those are the states that were stable in r²SCAN or might become so, and the hybrid hasn't tested any other charge. The valence-band top is the perfect cell's highest level, moved by r²SCAN's step from its k-point to the true top, and the gap of 2.4 eV is DD-RSH-CAM's by our DFT code. DD-RSH-CAM's share of exact exchange falls from 100% at short range to 14% at long range, which is the inverse of the crystal's electronic permittivity, and is half way between at 0.4 Å.", "As the Fermi level rises through the gap, the defect's charge goes from +1 to −1. (+1/−1) lies 1.56 eV above the valence-band top and 0.81 eV below the conduction-band bottom. It takes more than one electron at once (negative U), and there the charge 0 lies 0.42 eV higher.", "Counting from the valence-band top, the study from r²SCAN+rVV10's energies, in HSE06's gap of 2.0 eV, has (+1/−1) at 1.26 eV. That puts (+1/−1) 0.78 eV below HSE06's conduction-band bottom.", "At a charge of +1, it has 1 Se at 1.49 Å. At a charge of −1, it has 1 Si at 1.46 Å."]}, "run_times": {"this_property": ["Our DFT code, r²SCAN DFPT permittivity and Born charges with their ground state (10 atoms, 81 k-points, further k-points of its own for the field's response): 30 s on 16 vCPUs (AMD EPYC).", "Our DFT code, RPA@r²SCAN dielectric matrix at one q-point with its ground state (10 atoms, 4 k-points, 1,014 empty bands, 150 eV screening cutoff): 18 s on 16 vCPUs (AMD EPYC).", "Our DFT code, DD-RSH-CAM single point (10 atoms, 81 k-points): 68 min on 16 vCPUs (AMD EPYC).", "Our DFT code, DD-RSH-CAM's screened stand-in single point with band energies (10 atoms, 81 k-points, bands at 3 k-points): 58 min on 16 vCPUs (AMD EPYC).", "Our DFT code, r²SCAN single point, 2 runs (10 atoms): 7 s (50 k-points) and 13 s (196 k-points) on 4 vCPUs (AMD EPYC).", "Our DFT code, r²SCAN single point with band energies, 4 runs (10 atoms): from 7 s (98 k-points, bands at 4 k-points) to 16 s (50 k-points, bands at 65 k-points) on 4 vCPUs (AMD EPYC), summing to 48 s.", "Our DFT code, HSE06 single point with band energies (10 atoms, 81 k-points, bands at 3 k-points): 13 min on 16 vCPUs (AMD EPYC).", "Our DFT code, r²SCAN DFPT Γ-point phonons, permittivity and Born charges with their ground state (10 atoms, 81 k-points, further k-points of its own for the field's response): 57 s on 16 vCPUs (AMD EPYC).", "pydefect, finite-size charge corrections, 14 runs: 2 to 4 s each on 4 vCPUs, summing to 43 s.", "Its runs, timed or not, include those on the perfect crystal, and the semilocal search for the defect's structures."]}}